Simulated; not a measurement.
{"formula": "Ni4Pt3", "space_group": "R3", "property": "plasma frequency and Fermi velocity", "method": {"name": "r²SCAN", "program": "The DFT code and BoltzTraP2 26.3.1", "known_error": "In our tests on 28 metals, its plasma frequencies missed the measured ones by 13% in the median and were mostly too high, most of all in the magnets Fe and FeSn, at 1.7 and 2.6 times the measured."}, "notes": ["BoltzTraP2 interpolated the bands from 10088 irreducible k-points. The sums over the Fermi surface are at 300 K, without spin–orbit coupling. The plasma frequency is Drude's, unscreened. All electrons are taken to have one mean free path λ, which isn't calculated. Correlations that make electrons heavier are left out.", "These are the figures of the magnetic order that is given, and can change much with that order.", "The remaining notes are on the crystal's structure and ground state.", "r²SCAN can give a metal moments that are too large, or that the real one lacks, and can choose the wrong order."], "values": {"plasma_frequency_eV": 5.07, "rms_fermi_velocity_1e5_m_per_s": 3.32, "resistivity_times_mean_free_path_1e-16_ohm_m2": 8.15, "lowest_plasma_frequency_eV": 4.96, "highest_plasma_frequency_eV": 5.13, "resistivity_times_mean_free_path_along_best_axis_1e-16_ohm_m2": 7.85, "resistivity_times_mean_free_path_along_worst_axis_1e-16_ohm_m2": 8.84, "spin_polarisation_of_current_percent": 31}, "structure": {"cell": {"a": 6.931, "c": 6.494}, "sites": [["Ni", "3a", 0, 0, 0], ["Ni", "9b", 0.0463, 0.2328, 0.6748], ["Pt", "9b", 0.1426, 0.7227, 0.0058]], "relaxed_in": "r²SCAN", "starting_structure": "a calculated one from the Alexandria database"}, "ground_state": {"method": "r²SCAN", "program": "dft", "energy_above_hull_meV_per_atom": 49, "magnetic_order": "ferromagnetic"}, "notes_on_the_results": {"notes": ["The plasma frequency is 5.13 eV in the ab plane and 4.96 along c, with a root mean square of 5.07.", "The resistivity times λ is 7.85 × 10⁻¹⁶ Ω m² in the ab plane and 8.84 along c, with a harmonic mean of 8.15.", "The mean plasma frequency is 4.10 eV for the majority spin and 2.99 eV for the minority spin, which add in squares. In these sums the two spins have 0.14 and 1.01 states per eV and atom, with root-mean-square velocities of 7.59 and 2.09 × 10⁵ m/s. With one relaxation time, the current's spin polarisation is 31%, in favour of the majority spin.", "The remaining notes are on the crystal's structure and ground state.", "Another structure of this formula, one from Alexandria in space group Immm, lies 43 meV per atom below the crystal."]}, "run_times": {"this_property": ["r²SCAN single point with band energies, 35 runs (7 atoms, 1,152 k-points, spin-polarised): from 34 s (bands at 172 k-points) to 81 s (bands at 531 k-points) on 16 vCPUs, summing to 29 min.", "BoltzTraP2, band interpolation and Boltzmann transport, 3 runs (7 atoms): from 22 s (15 bands, 172 irreducible k-points) to 29 s (16 bands, 1,156 irreducible k-points) on 4 vCPUs (AMD EPYC), summing to 73 s.", "BoltzTraP2, band interpolation and Boltzmann transport, 2 runs (7 atoms): 1.8 min (17 bands, 3,352 irreducible k-points) and 7.1 min (16 bands, 10,088 irreducible k-points) on 32 vCPUs (AMD EPYC).", "Together these used 13 vCPU-hours."]}}